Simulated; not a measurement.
{"formula": "PdS", "space_group": "P4_2/m", "property": "effective masses", "method": {"name": "r²SCAN without spin–orbit coupling or phonons, as the bare bands' conductivity masses, averaged over each edge's carriers at 300 K", "program": "The DFT code and BoltzTraP2 26.3.1"}, "notes": ["A carrier's mass is the harmonic mean over directions.", "The distance to the next band is the least at one k-point, among the states within 0.1 eV of the edge.", "Spin–orbit coupling splits a degenerate valence top, and can make the holes' density-of-states mass lighter."], "caution": "Some of these results are doubtful; see the notes after them.", "structure": {"cell": {"a": 6.474, "c": 6.636}, "sites": [["Pd", "2c", 0, 0.5, 0], ["Pd", "2e", 0, 0, 0.25], ["Pd", "4j", 0.468, 0.2574, 0], ["S", "8k", 0.193, 0.308, 0.2287]], "relaxed_in": "r²SCAN", "starting_structure": "a measured one from the Crystallography Open Database"}, "values": {"electron_mass_mₑ": 0.43, "electron_masses_by_direction_mₑ": {"in the ab plane": 0.46, "along c": 0.38}, "electron_density_of_states_mass_mₑ": 0.42, "effective_density_of_conduction_states_at_300_K_per_cm3": 6.7e+18, "conduction_bottom_at": "Γ", "distance_to_the_next_conduction_band_eV": 2.21, "hole_mass_mₑ": 1.6, "hole_masses_by_direction_mₑ": {"in the ab plane": 1.9, "along c": 1.3}, "hole_density_of_states_mass_mₑ": 3.6, "effective_density_of_valence_states_at_300_K_per_cm3": 1.7e+20, "valence_top_at": "Z", "distance_to_the_next_valence_band_eV": 0.0}, "ground_state": {"method": "r²SCAN", "program": "dft", "energy_above_hull_meV_per_atom": 0, "magnetic_order": "none"}, "notes_on_the_results": {"notes": ["Two bands meet at the valence top.", "HSE06 puts the valence top at X, so the holes' masses may differ from these.", "The gap of these bands, 0.17 eV, is well under HSE06's with spin–orbit coupling, 0.86, so their edges may be other states than the real ones, or have other shapes.", "The remaining notes are on the crystal's structure and ground state.", "In r²SCAN, a gap as narrow as this crystal's is often half the real one, or less."], "on_the_method": {"known_error": "These bands' gap is far from HSE06's, which our tests don't cover, and a light band's mass can then be off by a factor of two or more."}}, "run_times": {"this_property": ["r²SCAN single point with band energies, 6 runs (16 atoms, 96 k-points): from 8 s (bands at 35 k-points) to 39 s (bands at 320 k-points) on 16 vCPUs, summing to 2.1 min.", "BoltzTraP2, band interpolation and Boltzmann transport (16 atoms, 7 bands, 532 irreducible k-points): 14 s on 4 vCPUs (AMD EPYC).", "Together these used 35 vCPU-minutes."]}}